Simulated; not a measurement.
{"formula": "LaCrO4Br", "space_group": "C2/m", "property": "relaxed structure and formation energy", "method": {"name": "r²SCAN", "program": "dft", "known_error": "On oxides and halides in our tests, it missed measured formation enthalpies by 0.07 eV per atom and volumes by 1% on average. Its competing phases and elements may have used any of our builds. Put on one zero, their energies agreed within 0.13 meV per atom in nine of ten, but about one magnetic run in fifty ended in another state."}, "notes": ["A learned potential took the relaxation's first steps, and DFT finished it. No distortion of lower symmetry was looked for, except any that an order of spins or orbitals brings, so the crystal may be unstable against one.", "The hull is built from a list of measured and predicted phases of these elements, in the same method. Most of those were relaxed by a learned potential and then loosely by DFT, which in a few left the potential's cell as it was.", "In our tests the cohesive energies of 22 transition metals missed by 0.4 eV per atom on average, and a compound carries its elements' errors in proportion.", "A label such as O1 counts that element's sites, in the structure's order.", "Our list of phases has no other structure of this formula, so none was compared.", "The gap in r²SCAN is typically 20 to 30% too narrow, by our tests."], "values": {"formation_energy_eV_per_atom": -2.478, "energy_above_hull_meV_per_atom": 0, "cohesive_energy_eV_per_atom": 5.35, "band_gap_eV": 1.13, "gap_is_direct": false, "least_direct_gap_eV": 1.23, "density_g_per_cm3": 4.26, "volume_Å3_per_atom": 18.65, "magnetic_order": "none", "dimensions_of_bonding": 3, "is_polar": false, "nearest_neighbours_Å": {"Cr–O": 1.62, "La–O": 2.47, "La–Br": 3.0}, "neighbours": {"La": "6 O (2 at 2.47, 2 at 2.49 and 2 at 2.63 Å) and 2 Br at 3.00 and 3.01 Å", "Cr": "4 O (2 at 1.62 and 2 at 1.67 Å) [CrO₄ tetrahedron, angles 102 to 112°]", "Br": "2 La at 3.00 and 3.01 Å (107° apart)", "O1": "1 Cr at 1.62 Å and 1 La at 2.49 Å", "O2": "1 Cr at 1.62 Å and 1 La at 2.49 Å", "O3": "1 Cr at 1.67 Å and 2 La at 2.47 and 2.63 Å"}, "shortest_distances_of_other_pairs_Å": {"La–Cr": 3.33}, "lowest_mixture_of_other_formulas": [{"formula": "La2Cr3O12", "space_group": "Fddd", "share_of_atoms": 0.809, "formation_energy_eV_per_atom": -2.494, "structure_is_by_analogy": true}, {"formula": "LaBr3", "space_group": "P6_3/m", "share_of_atoms": 0.191, "formation_energy_eV_per_atom": -2.303, "structure_is_from": "the Materials Project"}], "energy_above_that_mixture_meV_per_atom": -21}, "structure": {"cell": {"a": 10.512, "b": 7.396, "c": 6.916, "beta": 103.83}, "sites": [["La", "4i", 0.235, 0, 0.1348], ["Cr", "4i", 0.3639, 0, 0.7394], ["Br", "4i", 0.0238, 0, 0.7537], ["O", "4i", 0.2908, 0, 0.505], ["O", "4i", 0.4792, 0, 0.2359], ["O", "8j", 0.1806, 0.3243, 0.1408]], "relaxed_in": "r²SCAN", "before_relaxation": {"source": "a calculated one from the Alexandria database", "space_group": "C2/m", "cell": {"a": 10.587, "b": 7.478, "c": 6.972, "beta": 104.13}, "sites": [["La", "4i", 0.2339, 0, 0.1318], ["Cr", "4i", 0.3627, 0, 0.7376], ["Br", "4i", 0.0209, 0, 0.7545], ["O", "4i", 0.2904, 0, 0.5], ["O", "4i", 0.4785, 0, 0.2336], ["O", "8j", 0.1837, 0.3235, 0.1431]]}}, "notes_on_the_results": {"notes": ["Through its 2 Br and 6 O, La shares edges with 3 La and 1 Cr, and corners with 4 Cr. Through its 4 O, Cr shares an edge with 1 La, and corners with 4 La.", "The formation energy is relative to double hcp La, antiferromagnetic bcc Cr, solid Br₂ and O₂ molecules.", "The relaxed crystal is itself among the listed phases, one from Alexandria.", "No moments survive from a start with parallel spins.", "The band gap is indirect, from the zone-boundary point k = (1, 0, 0) to the zone-boundary point k = (0, 0, 0.5). The least direct gap lies at a point near k = (0.3, 0.37, 0.01). Here k is in the reciprocal axes of the conventional cell."]}, "run_times": {"relaxation_and_ground_state": ["The learned potential PET-OMat, first guess at the structure, which DFT may not use (14 atoms): 14 s on 4 vCPUs (AMD EPYC).", "r²SCAN single point (14 atoms, 45 k-points, spin-polarised): 12 s on 4 vCPUs (AMD EPYC).", "r²SCAN single point (14 atoms, 160 k-points): 9 s on 16 vCPUs (Intel Xeon).", "r²SCAN relaxation (14 atoms, 45 k-points, 6 steps): 9 s on 16 vCPUs (AMD EPYC).", "r²SCAN single point with band energies (14 atoms, 45 k-points, bands at 78 k-points): 6 s on 16 vCPUs (AMD EPYC).", "r²SCAN single point with band energies, 2 runs (14 atoms, 45 k-points): 12 s (bands at 30 k-points) and 15 s (bands at 45 k-points) on 4 vCPUs (AMD EPYC).", "Together these used 9.9 vCPU-minutes."]}}